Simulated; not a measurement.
{"formula": "LaPd3", "space_group": "Pm-3m", "property": "the formation energy and the cohesive energy", "method": {"name": "the RPA on formation and cohesion, starting from the crystal as relaxed in r²SCAN", "program": "VASP 6.6.1", "as_run": ["VASP calculated the energy by the RPA, with exact exchange, on r²SCAN's orbitals, for the structure that r²SCAN relaxed, and moved no atom."], "by_quantity": ["formation energy: RPA"], "in_general": "Exact exchange plus correlation in the random-phase approximation (RPA), on r²SCAN's orbitals, for the relaxed crystal, its elements and most free atoms, without vibrations. It takes metals and magnets. In our tests it missed 41 measured formation enthalpies by 0.05 eV per atom on average, and r²SCAN by 0.07. Twelve light insulators' cohesive energies were 0.1 to 0.4 eV per atom below the measurements in Goldzak et al. (2022). VASP gives the exchange and correlation energies. In a second check, our DFT code repeats them for the crystal and most elements, but no free atom. Our own scripts combine and extrapolate runs with several cutoffs, k-meshes, boxes and frozen cores.", "caveats": ["The error is judged from the changes with the k-mesh and from tests against a second program. It leaves out the RPA's own error.", "The RPA's orbitals, r²SCAN's and not PBEsol's, were chosen here partly because they matched measured energies and volumes slightly better, in tests that may have included this crystal."]}, "notes": ["VASP calculated the energy by the RPA, with exact exchange, on r²SCAN's orbitals, for the structure that r²SCAN relaxed, and moved no atom.", "The error is judged from the changes with the k-mesh and from tests against a second program. It leaves out the RPA's own error. Between two forms of one formula the elements cancel, which usually leaves an error of 0.01 to 0.025 eV per atom. The calculations went as far as 125 k-points for LaPd₃."], "values": {"formation_energy_by_the_RPA_in_eV_per_atom": -0.79, "cohesive_energy_by_the_RPA_in_eV_per_atom": null}, "structure": {"cell": {"a": 4.201}, "sites": [["La", "1a", 0, 0, 0], ["Pd", "3c", 0, 0.5, 0.5]], "relaxed_in": "r²SCAN", "starting_structure": "a measured one from the Crystallography Open Database"}, "notes_on_the_results": {"notes": ["Formation energy by the RPA: −0.79 ± 0.03 eV per atom, from double hcp La (space group P6_3/mmc) and fcc Pd (space group Fm-3m), whose energies were found beforehand. Solid La and Pd are as r²SCAN+rVV10 relaxed them.", "r²SCAN itself gives a formation energy of −0.820 eV per atom. From the RPA's forms of the elements, without the false moments that it gives metallic Pd, it would give about −0.83.", "There is no cohesive energy by the RPA, since this set-up has no energy for a free atom of La. r²SCAN itself gives a cohesive energy of 4.88 eV per atom."], "on_the_method": {"uncertainty_of_the_calculation": {"formation energy": "0.03 eV per atom"}}}, "run_times": {"this_calculation": ["Choice of k-meshes: 1 s on 4 vCPUs (AMD EPYC).", "VASP, r²SCAN ground state (4 atoms, 18×18×18 k-mesh): 2.5 min on 16 vCPUs (Intel Xeon).", "VASP, RPA@r²SCAN total energy with its ground state (4 atoms, 3×3×3 k-mesh, 460 eV cutoff, all bands, 307 eV response cutoff): 6.0 min on 32 vCPUs (AMD EPYC).", "VASP, RPA@r²SCAN total energy at reduced cutoffs with its ground state, 2 runs (4 atoms, 380 eV cutoff, bands to 199 eV, 136 eV response cutoff): 86 s (3×3×3 k-mesh) and 7.4 min (4×4×4 k-mesh) on 16 vCPUs.", "VASP, RPA@r²SCAN total energy at reduced cutoffs with its ground state (4 atoms, 5×5×5 k-mesh, 380 eV cutoff, bands to 199 eV, 136 eV response cutoff): 4.9 min on 32 vCPUs (AMD EPYC).", "Together these used 8.8 vCPU-hours."]}}